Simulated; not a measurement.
{"formula": "CuSeO3", "space_group": "P-1", "property": "infrared spectrum", "method": {"name": "r²SCAN, from the harmonic vibrations at Γ and the Born charges, with those charges from Berry phases, and with the electronic permittivity in HSE06", "program": "dft", "known_error": "In our tests of r²SCAN on 200 measured infrared and Raman lines of 41 crystals, half of the frequencies were within 1.6% and nine in ten within 7%, soft ones worst, but no intensity was compared with a measurement; none of those tests was on a magnet."}, "notes": ["In our tests HSE06's electronic permittivity was 5% below the measured one in MnO, and 7 to 25% below PBEsol+U's in four oxides.", "By symmetry, the optical modes are 42Ag, seen in Raman spectra alone; and 45Au, seen in infrared spectra alone.", "Only a few kinds of bond are examined in naming a mode's motion, so it may also stretch others.", "The lines are at their harmonic, transverse frequencies. Stability away from Γ wasn't calculated. Intensities are areas, averaged over directions and for a mole of the formula as it's written. A relative one has the largest as 100, and is null where symmetry forbids the line. Only the main shares of the kinetic energy are given.", "The remaining notes are on the crystal's structure and ground state.", "r²SCAN can choose the wrong magnetic order, or give one to a crystal that really has none."], "caution": "Some of these results are doubtful; see the notes after them.", "values": {"infrared_active_lines": 45, "strongest_line_cm-1": 752, "its_intensity_km_per_mol": 243, "total_intensity_km_per_mol": 2271, "highest_polar_longitudinal_frequency_cm-1": 843, "lines": [{"frequency_cm-1": 60, "symmetry": "Ag", "relative_intensity": null, "raman_active": true, "kinetic_energy": "Se 43%, Cu 29%, O 28%", "motion": "shifts SeO₃ groups"}, {"frequency_cm-1": 65, "symmetry": "Au", "relative_intensity": 0, "raman_active": false, "kinetic_energy": "Se 49%, Cu 29%, O 22%", "motion": "shifts SeO₃ groups"}, {"frequency_cm-1": 68, "symmetry": "Ag", "relative_intensity": null, "raman_active": true, "kinetic_energy": "Se 50%, O 27%, Cu 23%", "motion": "shifts SeO₃ groups"}, {"frequency_cm-1": 75, "symmetry": "Au", "relative_intensity": 0, "raman_active": false, "kinetic_energy": "Se 37%, Cu 33%, O 30%", "motion": "shifts SeO₃ groups"}, {"frequency_cm-1": 76, "symmetry": "Au", "relative_intensity": 0, "raman_active": false, "kinetic_energy": "O 41%, Se 33%, Cu 26%", "motion": "shifts SeO₃ groups"}, {"frequency_cm-1": 79, "symmetry": "Ag", "relative_intensity": null, "raman_active": true, "kinetic_energy": "Se 46%, Cu 27%, O 27%", "motion": "shifts SeO₃ groups"}, {"frequency_cm-1": 86, "symmetry": "Ag", "relative_intensity": null, "raman_active": true, "kinetic_energy": "Se 46%, Cu 30%, O 23%", "motion": "shifts SeO₃ groups"}, {"frequency_cm-1": 94, "symmetry": "Au", "relative_intensity": 1, "raman_active": false, "kinetic_energy": "Cu 59%, O 32%"}, {"frequency_cm-1": 101, "symmetry": "Ag", "relative_intensity": null, "raman_active": true, "kinetic_energy": "Se 47%, Cu 30%, O 23%", "motion": "shifts SeO₃ groups"}, {"frequency_cm-1": 106, "symmetry": "Au", "relative_intensity": 1, "raman_active": false, "kinetic_energy": "Cu 51%, O 28%, Se 21%"}, {"frequency_cm-1": 111, "symmetry": "Au", "relative_intensity": 0, "raman_active": false, "kinetic_energy": "Se 43%, Cu 32%, O 25%", "motion": "shifts SeO₃ groups"}, {"frequency_cm-1": 114, "symmetry": "Ag", "relative_intensity": null, "raman_active": true, "kinetic_energy": "O 46%, Se 28%, Cu 26%", "motion": "shifts SeO₃ groups"}, {"frequency_cm-1": 119, "symmetry": "Au", "relative_intensity": 1, "raman_active": false, "kinetic_energy": "Cu 65%, O 25%"}, {"frequency_cm-1": 130, "symmetry": "Au", "relative_intensity": 2, "raman_active": false, "kinetic_energy": "Cu 49%, Se 35%, O 16%"}, {"frequency_cm-1": 133, "symmetry": "Ag", "relative_intensity": null, "raman_active": true, "kinetic_energy": "Cu 55%, O 29%, Se 15%"}, {"frequency_cm-1": 138, "symmetry": "Ag", "relative_intensity": null, "raman_active": true, "kinetic_energy": "Cu 35%, O 33%, Se 32%"}, {"frequency_cm-1": 142, "symmetry": "Ag", "relative_intensity": null, "raman_active": true, "kinetic_energy": "Se 45%, O 28%, Cu 27%", "motion": "shifts SeO₃ groups"}, {"frequency_cm-1": 144, "symmetry": "Au", "relative_intensity": 3, "raman_active": false, "kinetic_energy": "O 43%, Cu 36%, Se 22%"}, {"frequency_cm-1": 149, "symmetry": "Au", "relative_intensity": 8, "raman_active": false, "kinetic_energy": "Cu 48%, O 40%"}, {"frequency_cm-1": 156, "symmetry": "Ag", "relative_intensity": null, "raman_active": true, "kinetic_energy": "O 65%, Se 33%"}, {"frequency_cm-1": 159, "symmetry": "Au", "relative_intensity": 0, "raman_active": false, "kinetic_energy": "Cu 52%, Se 29%, O 19%"}, {"frequency_cm-1": 162, "symmetry": "Ag", "relative_intensity": null, "raman_active": true, "kinetic_energy": "O 54%, Se 27%, Cu 19%"}, {"frequency_cm-1": 167, "symmetry": "Ag", "relative_intensity": null, "raman_active": true, "kinetic_energy": "Se 51%, O 38%"}, {"frequency_cm-1": 174, "symmetry": "Au", "relative_intensity": 3, "raman_active": false, "kinetic_energy": "O 55%, Se 25%, Cu 20%"}, {"frequency_cm-1": 177, "symmetry": "Au", "relative_intensity": 5, "raman_active": false, "kinetic_energy": "O 54%, Se 31%, Cu 15%"}, {"frequency_cm-1": 182, "symmetry": "Ag", "relative_intensity": null, "raman_active": true, "kinetic_energy": "O 50%, Se 39%"}, {"frequency_cm-1": 189, "symmetry": "Ag", "relative_intensity": null, "raman_active": true, "kinetic_energy": "O 64%, Se 28%"}, {"frequency_cm-1": 195, "symmetry": "Au", "relative_intensity": 5, "raman_active": false, "kinetic_energy": "O 58%, Se 26%, Cu 16%"}, {"frequency_cm-1": 206, "symmetry": "Au", "relative_intensity": 3, "raman_active": false, "kinetic_energy": "Cu 58%, O 35%"}, {"frequency_cm-1": 210, "symmetry": "Au", "relative_intensity": 5, "raman_active": false, "kinetic_energy": "O 51%, Cu 35%"}, {"frequency_cm-1": 214, "symmetry": "Ag", "relative_intensity": null, "raman_active": true, "kinetic_energy": "O 63%, Cu 27%"}, {"frequency_cm-1": 219, "symmetry": "Au", "relative_intensity": 21, "raman_active": false, "kinetic_energy": "O 45%, Cu 42%"}, {"frequency_cm-1": 228, "symmetry": "Ag", "relative_intensity": null, "raman_active": true, "kinetic_energy": "O 53%, Cu 31%, Se 16%"}, {"frequency_cm-1": 230, "symmetry": "Au", "relative_intensity": 11, "raman_active": false, "kinetic_energy": "O 53%, Cu 32%"}, {"frequency_cm-1": 232, "symmetry": "Ag", "relative_intensity": null, "raman_active": true, "kinetic_energy": "O 44%, Cu 36%, Se 20%"}, {"frequency_cm-1": 238, "symmetry": "Ag", "relative_intensity": null, "raman_active": true, "kinetic_energy": "O 69%, Se 25%", "motion": "turns SeO₃ groups"}, {"frequency_cm-1": 245, "symmetry": "Au", "relative_intensity": 2, "raman_active": false, "kinetic_energy": "Cu 44%, O 31%, Se 25%"}, {"frequency_cm-1": 255, "symmetry": "Au", "relative_intensity": 1, "raman_active": false, "kinetic_energy": "O 51%, Cu 29%, Se 20%"}, {"frequency_cm-1": 257, "symmetry": "Au", "relative_intensity": 5, "raman_active": false, "kinetic_energy": "Cu 53%, O 34%"}, {"frequency_cm-1": 265, "symmetry": "Ag", "relative_intensity": null, "raman_active": true, "kinetic_energy": "O 49%, Se 26%, Cu 24%"}, {"frequency_cm-1": 271, "symmetry": "Au", "relative_intensity": 0, "raman_active": false, "kinetic_energy": "Cu 41%, O 39%, Se 19%"}, {"frequency_cm-1": 282, "symmetry": "Ag", "relative_intensity": null, "raman_active": true, "kinetic_energy": "O 44%, Se 31%, Cu 25%"}, {"frequency_cm-1": 288, "symmetry": "Ag", "relative_intensity": null, "raman_active": true, "kinetic_energy": "O 44%, Cu 29%, Se 26%"}, {"frequency_cm-1": 290, "symmetry": "Au", "relative_intensity": 8, "raman_active": false, "kinetic_energy": "O 38%, Cu 36%, Se 26%"}, {"frequency_cm-1": 296, "symmetry": "Au", "relative_intensity": 4, "raman_active": false, "kinetic_energy": "O 49%, Cu 28%, Se 23%"}, {"frequency_cm-1": 305, "symmetry": "Ag", "relative_intensity": null, "raman_active": true, "kinetic_energy": "O 58%, Cu 22%, Se 19%", "motion": "bends SeO₃ groups"}, {"frequency_cm-1": 322, "symmetry": "Au", "relative_intensity": 5, "raman_active": false, "kinetic_energy": "O 53%, Cu 25%, Se 21%"}, {"frequency_cm-1": 326, "symmetry": "Ag", "relative_intensity": null, "raman_active": true, "kinetic_energy": "O 80%", "motion": "bends SeO₃ groups"}, {"frequency_cm-1": 334, "symmetry": "Au", "relative_intensity": 5, "raman_active": false, "kinetic_energy": "O 73%, Se 16%", "motion": "bends SeO₃ groups"}, {"frequency_cm-1": 334, "symmetry": "Ag", "relative_intensity": null, "raman_active": true, "kinetic_energy": "O 91%", "motion": "bends SeO₃ groups"}, {"frequency_cm-1": 338, "symmetry": "Au", "relative_intensity": 1, "raman_active": false, "kinetic_energy": "O 46%, Cu 34%, Se 21%"}, {"frequency_cm-1": 385, "symmetry": "Ag", "relative_intensity": null, "raman_active": true, "kinetic_energy": "O 76%, Cu 16%", "motion": "turns SeO₃ groups"}, {"frequency_cm-1": 392, "symmetry": "Ag", "relative_intensity": null, "raman_active": true, "kinetic_energy": "O 87%", "motion": "stretches Cu–O"}, {"frequency_cm-1": 398, "symmetry": "Au", "relative_intensity": 28, "raman_active": false, "kinetic_energy": "O 82%, Cu 15%", "motion": "stretches Cu–O"}, {"frequency_cm-1": 422, "symmetry": "Au", "relative_intensity": 6, "raman_active": false, "kinetic_energy": "O 72%, Cu 24%", "motion": "turns SeO₃ groups"}, {"frequency_cm-1": 427, "symmetry": "Ag", "relative_intensity": null, "raman_active": true, "kinetic_energy": "O 87%", "motion": "bends SeO₃ groups"}, {"frequency_cm-1": 433, "symmetry": "Ag", "relative_intensity": null, "raman_active": true, "kinetic_energy": "O 92%", "motion": "stretches Cu–O"}, {"frequency_cm-1": 437, "symmetry": "Au", "relative_intensity": 2, "raman_active": false, "kinetic_energy": "O 87%", "motion": "bends SeO₃ groups"}, {"frequency_cm-1": 451, "symmetry": "Au", "relative_intensity": 14, "raman_active": false, "kinetic_energy": "O 87%", "motion": "stretches Cu–O"}, {"frequency_cm-1": 467, "symmetry": "Au", "relative_intensity": 56, "raman_active": false, "kinetic_energy": "O 85%", "motion": "bends SeO₃ groups"}, {"frequency_cm-1": 468, "symmetry": "Ag", "relative_intensity": null, "raman_active": true, "kinetic_energy": "O 88%", "motion": "bends SeO₃ groups"}, {"frequency_cm-1": 475, "symmetry": "Ag", "relative_intensity": null, "raman_active": true, "kinetic_energy": "O 90%", "motion": "bends SeO₃ groups"}, {"frequency_cm-1": 492, "symmetry": "Ag", "relative_intensity": null, "raman_active": true, "kinetic_energy": "O 88%", "motion": "bends SeO₃ groups"}, {"frequency_cm-1": 497, "symmetry": "Au", "relative_intensity": 26, "raman_active": false, "kinetic_energy": "O 85%", "motion": "bends SeO₃ groups"}, {"frequency_cm-1": 511, "symmetry": "Ag", "relative_intensity": null, "raman_active": true, "kinetic_energy": "O 90%", "motion": "bends SeO₃ groups"}, {"frequency_cm-1": 514, "symmetry": "Au", "relative_intensity": 28, "raman_active": false, "kinetic_energy": "O 87%", "motion": "bends SeO₃ groups"}, {"frequency_cm-1": 523, "symmetry": "Au", "relative_intensity": 72, "raman_active": false, "kinetic_energy": "O 84%", "motion": "bends SeO₃ groups"}, {"frequency_cm-1": 567, "symmetry": "Ag", "relative_intensity": null, "raman_active": true, "kinetic_energy": "O 87%", "motion": "bends SeO₃ groups"}, {"frequency_cm-1": 598, "symmetry": "Au", "relative_intensity": 55, "raman_active": false, "kinetic_energy": "O 82%", "motion": "stretches Cu–O"}, {"frequency_cm-1": 611, "symmetry": "Ag", "relative_intensity": null, "raman_active": true, "kinetic_energy": "O 86%", "motion": "stretches Se–O antisymmetrically"}, {"frequency_cm-1": 619, "symmetry": "Au", "relative_intensity": 41, "raman_active": false, "kinetic_energy": "O 87%", "motion": "stretches Se–O antisymmetrically"}, {"frequency_cm-1": 636, "symmetry": "Au", "relative_intensity": 74, "raman_active": false, "kinetic_energy": "O 89%", "motion": "stretches Se–O antisymmetrically"}, {"frequency_cm-1": 646, "symmetry": "Ag", "relative_intensity": null, "raman_active": true, "kinetic_energy": "O 88%", "motion": "stretches Se–O antisymmetrically"}, {"frequency_cm-1": 664, "symmetry": "Au", "relative_intensity": 96, "raman_active": false, "kinetic_energy": "O 86%", "motion": "stretches Se–O antisymmetrically"}, {"frequency_cm-1": 693, "symmetry": "Ag", "relative_intensity": null, "raman_active": true, "kinetic_energy": "O 85%", "motion": "stretches Se–O antisymmetrically"}, {"frequency_cm-1": 706, "symmetry": "Ag", "relative_intensity": null, "raman_active": true, "kinetic_energy": "O 84%, Se 16%", "motion": "stretches Se–O antisymmetrically"}, {"frequency_cm-1": 708, "symmetry": "Au", "relative_intensity": 71, "raman_active": false, "kinetic_energy": "O 82%, Se 18%", "motion": "stretches Se–O antisymmetrically"}, {"frequency_cm-1": 724, "symmetry": "Au", "relative_intensity": 81, "raman_active": false, "kinetic_energy": "O 89%", "motion": "stretches Se–O antisymmetrically"}, {"frequency_cm-1": 739, "symmetry": "Ag", "relative_intensity": null, "raman_active": true, "kinetic_energy": "O 88%", "motion": "stretches Se–O"}, {"frequency_cm-1": 752, "symmetry": "Au", "relative_intensity": 100, "raman_active": false, "kinetic_energy": "O 84%, Se 16%", "motion": "stretches Se–O antisymmetrically"}, {"frequency_cm-1": 767, "symmetry": "Ag", "relative_intensity": null, "raman_active": true, "kinetic_energy": "O 86%", "motion": "stretches Se–O antisymmetrically"}, {"frequency_cm-1": 791, "symmetry": "Au", "relative_intensity": 29, "raman_active": false, "kinetic_energy": "O 89%", "motion": "stretches Se–O symmetrically"}, {"frequency_cm-1": 794, "symmetry": "Ag", "relative_intensity": null, "raman_active": true, "kinetic_energy": "O 89%", "motion": "stretches Se–O"}, {"frequency_cm-1": 807, "symmetry": "Au", "relative_intensity": 35, "raman_active": false, "kinetic_energy": "O 89%", "motion": "stretches Se–O"}, {"frequency_cm-1": 816, "symmetry": "Au", "relative_intensity": 21, "raman_active": false, "kinetic_energy": "O 90%", "motion": "stretches Se–O symmetrically"}, {"frequency_cm-1": 820, "symmetry": "Ag", "relative_intensity": null, "raman_active": true, "kinetic_energy": "O 90%", "motion": "stretches Se–O"}, {"frequency_cm-1": 831, "symmetry": "Ag", "relative_intensity": null, "raman_active": true, "kinetic_energy": "O 88%", "motion": "stretches Se–O"}]}, "structure": {"cell": {"a": 4.719, "b": 8.833, "c": 10.644, "alpha": 66.4, "beta": 88.34, "gamma": 89.11}, "sites": [["Cu", "1a", 0, 0, 0], ["Cu", "1b", 0, 0, 0.5], ["Cu", "2i", 0.032, 0.6462, 0.3367], ["Cu", "2i", 0.4718, 0.9863, 0.2575], ["Se", "2i", 0.022, 0.7594, 0.8315], ["Se", "2i", 0.4203, 0.3032, 0.8774], ["Se", "2i", 0.4535, 0.2728, 0.4763], ["O", "2i", 0.0627, 0.1915, 0.3337], ["O", "2i", 0.1243, 0.0681, 0.1471], ["O", "2i", 0.2047, 0.3999, 0.4948], ["O", "2i", 0.2266, 0.7003, 0.1585], ["O", "2i", 0.2836, 0.4385, 0.7282], ["O", "2i", 0.2971, 0.081, 0.5749], ["O", "2i", 0.3142, 0.773, 0.3858], ["O", "2i", 0.311, 0.116, 0.877], ["O", "2i", 0.3708, 0.7973, 0.8312]], "relaxed_in": "r²SCAN", "starting_structure": "a measured one from the Crystallography Open Database"}, "ground_state": {"method": "r²SCAN", "program": "dft", "energy_above_hull_meV_per_atom": 0, "magnetic_order": "antiferromagnetic"}, "notes_on_the_results": {"notes": ["The second strongest line, at 664 cm⁻¹, is 96% as strong as the strongest, so a small error could make them change places.", "The Born charges, as means over directions and each element's atoms, are 1.94 for Cu, 2.76 for Se and −1.57 for O. A line's dipole needn't follow from the mean Born charges, since their principal values run from 1.07 to 2.91 for Cu, from 1.17 to 3.77 for Se and from −3.14 to −0.63 for O.", "The remaining notes are on the crystal's structure and ground state.", "Without a U, the gap in r²SCAN of a compound with moments on an open d shell can be several times too narrow."]}, "run_times": {"this_property": ["r²SCAN finite-difference Γ-point phonons with their ground state (60 atoms, 36 k-points, spin-polarised): 72 min on 16 vCPUs (AMD EPYC).", "r²SCAN single point with Berry-phase polarisation, 91 runs (60 atoms, 80 k-points, spin-polarised): 2.3 to 17 min each on 16 vCPUs, summing to 9.5 h.", "HSE06 single point (60 atoms, 12 k-points, spin-polarised): 5.6 min on 16 vCPUs (Intel Xeon).", "HSE06 DFPT permittivity and Born charges with their ground state (60 atoms, 12 k-points, further k-points of its own for the field's response, spin-polarised): 66 min on 32 vCPUs (Intel Xeon).", "Together these used 208 vCPU-hours."]}}